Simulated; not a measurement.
{"formula": "K2GeBr4", "space_group": "Fdd2", "property": "orbital make-up of the electronic states", "method": {"name": "r²SCAN+rVV10, with Löwdin's projections of the states", "program": "our DFT code", "known_error": "In our tests on 61 crystals, our DFT code and VASP agreed within 0.05 eV on a centre and 1 point on a share nine times in ten, but another choice of orbitals often changes a share by 10 to 60% of itself, and typically moves a centre by 0.1 eV, or by 0.3 for an early metal's d and 0.7 for a metal's p."}, "notes": ["Our DFT code projects the states on free atoms' orbitals, made orthogonal by Löwdin's method, and our own script averages over energy, so counts and shares are approximate.", "A shell's centre is the mean energy of the middle 80% of its filled states, over all its element's atoms, and its marks are the means around their 10% and 90% points. Its count includes its share of the bonds, so a formally empty shell has one too.", "Energies are from the valence-band top, and states are counted down to −17 eV. A shell may have gaps between its marks, so its centre is a mean and needn't be a level. Weight in a distant band can pull a mark far out, and the centre too.", "The shares of the highest filled and the lowest empty state are means over any states that are degenerate with them. Those within 0.3 eV can differ, since a flatter band nearby can outweigh that state.", "The rest of the states lies in shells that aren't named, such as most elements' outer s, or in no orbital, as between the atoms. Most metals' empty p shells aren't projected on, so their neighbours' counts and shares take in part of that weight.", "These states are calculated without spin–orbit coupling, which would split Br 4p.", "The remaining notes are on the crystal's structure and ground state.", "The gap of a halide in r²SCAN+rVV10 is typically 25 to 35% too narrow, by our tests."], "caution": "The crystal's structure or ground state is in some doubt; see the notes after the results.", "values": {"filled_shells": {"K 3p": {"electrons_per_atom": 6.0, "centre_eV": -12.41, "lower_mark_eV": -12.5, "upper_mark_eV": -12.3}, "Ge 4s": {"electrons_per_atom": 1.9, "centre_eV": -5.78, "lower_mark_eV": -9.0, "upper_mark_eV": -0.1}, "Ge 4p": {"electrons_per_atom": 1.7, "centre_eV": null, "lower_mark_eV": null, "upper_mark_eV": -1.2}, "Br 4p": {"electrons_per_atom": 5.5, "centre_eV": -1.61, "lower_mark_eV": -3.1, "upper_mark_eV": -0.7}}, "shares_within_0.3_eV_of_the_valence_band_top_percent": {"Br 4p": 72, "Ge 4s": 21, "Ge 4p": 6, "the rest": 2}, "shares_within_0.3_eV_of_the_conduction_band_bottom_percent": {"Ge 4p": 64, "Br 4p": 19, "Ge 4s": 1, "the rest": 16}, "shares_of_the_highest_filled_state_percent": {"Br 4p": 71, "Ge 4s": 24, "Ge 4p": 4, "the rest": 1}, "shares_of_the_lowest_empty_state_percent": {"Ge 4p": 65, "Br 4p": 16, "Ge 4s": 1, "the rest": 18}}, "structure": {"cell": {"a": 14.421, "b": 12.462, "c": 10.461}, "sites": [["K", "16b", 0.0373, 0.193, 0], ["Ge", "8a", 0, 0, 0.3018], ["Br", "16b", 0.1053, 0.2004, 0.2942], ["Br", "16b", 0.1186, 0.4294, 0.9552]], "relaxed_in": "r²SCAN+rVV10", "starting_structure": "a calculated one from the Alexandria database"}, "ground_state": {"method": "r²SCAN+rVV10", "program": "our DFT code", "energy_above_hull_meV_per_atom": 41, "magnetic_order": "none"}, "notes_on_the_results": {"notes": ["Part of Ge 4p lies far down, among the s bands, which pull its lower mark down to −12.8 eV, and can pull its centre too, which comes out at −3.56 eV, so neither is given as a value.", "The highest energy at which K 3p holds most of the states is −12.23 eV, and the next band begins 5.05 eV above that.", "The remaining notes are on the crystal's structure and ground state.", "The crystal's relaxation moved far from the starting structure."]}, "run_times": {"this_property": ["Our DFT code, r²SCAN+rVV10 single point with density of states (14 atoms, 4×4×4 k-mesh, 8×8×8 k-mesh for the density of states): 1.9 min on 16 vCPUs (Intel Xeon)."]}}